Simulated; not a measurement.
{"formula": "NbWMo2", "space_group": "Fm-3m", "property": "optical response and colour of a metal", "method": {"name": "r²SCAN", "program": "dft", "known_error": "In our tests on 21 metals, its reflectance near 633 nm missed the measured one by 4 percentage points in the median, but by 19 to 28 in copper, TiN and AuAl₂, and in an earlier test by 38 in VN."}, "notes": ["The spectrum is that of independent particles, without local fields or spin–orbit coupling. The free electrons' damping isn't calculated, but taken as 0.1 eV. The transitions between bands are smeared by 0.1 eV, and their lifetimes, which would smooth peaks and dips, are left out.", "A reflectance is a flat surface's at normal incidence, and the colour is that of its mirror reflection in daylight. They and ε are means over polarisations. The film is free-standing and has that mean ε, and the sunlight is AM1.5G. The sphere is far smaller than the wavelength, and a value for a range is a mean over photon energy. The dip is the lowest clear local minimum from 390 to 750 nm, and its place is only rough.", "The lowest plasmon is taken as the first energy at which ε₁ rises through zero with an ε₂ under 2, or under 5 if that zero is sharp. The strongest peak of energy loss can lie far higher. Over 8 eV ε₁ often grazes zero, so the plasmon can be many eV wide, and another zero could have counted. Its energy hasn't been tested against measurement."], "structure": {"cell": {"a": 6.373}, "sites": [["Nb", "4a", 0, 0, 0], ["W", "4b", 0.5, 0.5, 0.5], ["Mo", "8c", 0.25, 0.25, 0.25]], "relaxed_in": "r²SCAN", "starting_structure": "a calculated one from the Open Quantum Materials Database"}, "values": {"unscreened_plasma_energy_of_free_electrons_eV": 7.52, "lowest_plasmon_eV": 10.95, "interband_onset_eV": null, "reflectance_percent": {"450 nm": 58, "550 nm": 53, "633 nm": 58, "650 nm": 60}, "permittivity_at_633_nm": {"ε1": -3.0, "ε2": 22}, "dip_in_reflectance": {"wavelength_nm": 550, "reflectance_percent": 53}, "interband_ε2": {"0.5 eV": 48, "0.75 eV": 31, "1 eV": 33, "1.25 eV": 35, "1.5 eV": 34, "2 eV": 21, "3 eV": 22, "5 eV": 22}, "plasmonic_quality_−ε1/ε2_at_633_nm": 0.14, "colour_CIELAB": {"L*": 79, "a*": 3, "b*": -3, "C*": 4}, "sunlight_absorbed_by_an_opaque_piece_percent": 35, "daylight_through_a_10_nm_film_percent": 19, "absorption_of_a_small_sphere_in_water_um2_per_um3": {"400 to 700 nm": 11, "700 to 1350 nm": 3.8}, "mean_interband_ε2_from_800_to_2500_nm": 35}, "ground_state": {"method": "r²SCAN", "program": "dft", "energy_above_hull_meV_per_atom": 0, "magnetic_order": "none"}, "notes_on_the_results": {"notes": ["The mean ε₁ first rises through zero at 2.07 eV, but with an ε₂ of 21 that is too damped to count as a plasmon. The lowest zero that is sharp, or has little loss, is the plasmon at 10.95 eV.", "Up to 8 eV, the mean ε₂ of the transitions between bands has local peaks of 27 at 2.7 eV and 25 at 4.5 eV. It is already over 1 at 0.3 eV, the lowest energy that is looked at, so no onset is given. A clear window, in which it stays under 1 just above the plasmon, is looked for only where the plasmon lies under 5 eV.", "The absorption of a small sphere of it in water has no strong, clear peak between 0.5 and 5 eV, but rises to 24 μm² per μm³ by 5 eV. The sphere's plasmon needs ε₁ near −3.5 and a small ε₂."]}, "run_times": {"this_property": ["r²SCAN single point with independent-particle optics (4 atoms, 1,024 k-points, 69 bands, k·p interpolation between the k-points): 32 s on 4 vCPUs (AMD EPYC)."]}}